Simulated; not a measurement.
{"series": "Zn adatoms on faces of Nb", "what_changes": "the face", "about": "These values are gathered from the members' own records, and the series may have further members that aren't given here. A pair of members is compared in the methods that have both. The methods disagree on it if two put it in opposite orders, each by more than any stated margin, and it's otherwise too close to tell if one is within that margin. Signs are counted likewise. A percentage is null where the mean size is within the margin. Agreement between methods doesn't show that they're right.", "quantities": [{"quantity": "barrier for hopping, in the easiest direction, in eV", "methods_and_checks": ["Plane-wave PAW in the DFT code. Sites and paths were searched on a learned potential that was corrected to each member's first method, and were converged in every semilocal one, while any hybrid's values are single points. A barrier for hopping is the highest saddle on the lowest route that was found from the adatom's lowest site to a copy of it, less that site's energy. On flat faces, mostly of metals, r²SCAN+rVV10's barriers have a median error of 26% against 87 measurements, which misses our mark of 20%."], "members": [{"member": "Nb(100)", "r²SCAN+rVV10": 0.694, "PBEsol": 0.679, "RPBE": 0.437}, {"member": "Nb(110)", "r²SCAN+rVV10": 0.141, "PBEsol": 0.156, "RPBE": 0.105}], "agreement": {"margin": 0.02, "all methods": {"on_each_member's_sign": {"agree": 2, "disagree": 0}, "on_each_pair's_order": {"agree": 1, "disagree": 0}}, "PBEsol against r²SCAN+rVV10": {"on_each_member's_sign": {"agree": 2, "disagree": 0}, "on_each_pair's_order": {"agree": 1, "disagree": 0}, "mean_difference": 0.0, "mean_absolute_difference_as_percent_of_the_mean_size": 3.6, "mean_absolute_difference_in_changes_between_members_as_percent_of_their_mean_size": 5.4}, "RPBE against r²SCAN+rVV10": {"on_each_member's_sign": {"agree": 2, "disagree": 0}, "on_each_pair's_order": {"agree": 1, "disagree": 0}, "mean_difference": -0.146, "mean_absolute_difference_as_percent_of_the_mean_size": 35.1, "mean_absolute_difference_in_changes_between_members_as_percent_of_their_mean_size": 40.0}}}, {"quantity": "adsorption energy, in eV", "methods_and_checks": ["Plane-wave PAW in the DFT code. Sites and paths were searched on a learned potential that was corrected to each member's first method, and were converged in every semilocal one, while any hybrid's values are single points. An adsorption energy is from the clean slab and the free atom, and is negative where the atom binds. Against 26 measured adsorption energies of metal atoms, nearly all on metals, r²SCAN+rVV10's median error is 26% (0.53 eV; always guessing the measured median gives 15%), and it binds too strongly in 21. That misses our mark of 10%."], "members": [{"member": "Nb(100)", "r²SCAN+rVV10": -1.953, "PBEsol": -1.899, "RPBE": -1.114}, {"member": "Nb(110)", "r²SCAN+rVV10": -1.725, "PBEsol": -1.613, "RPBE": -0.987}], "agreement": {"margin": 0.02, "all methods": {"on_each_member's_sign": {"agree": 2, "disagree": 0}, "on_each_pair's_order": {"agree": 1, "disagree": 0}}, "PBEsol against r²SCAN+rVV10": {"on_each_member's_sign": {"agree": 2, "disagree": 0}, "on_each_pair's_order": {"agree": 1, "disagree": 0}, "mean_difference": 0.083, "mean_absolute_difference_as_percent_of_the_mean_size": 4.5, "mean_absolute_difference_in_changes_between_members_as_percent_of_their_mean_size": 25.4}, "RPBE against r²SCAN+rVV10": {"on_each_member's_sign": {"agree": 2, "disagree": 0}, "on_each_pair's_order": {"agree": 1, "disagree": 0}, "mean_difference": 0.788, "mean_absolute_difference_as_percent_of_the_mean_size": 42.9, "mean_absolute_difference_in_changes_between_members_as_percent_of_their_mean_size": 44.3}}}]}